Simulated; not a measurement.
{"formula": "ZnGa2SiAs4", "space_group": "I-42m", "property": "point defect", "of": {"defect": "C on As's site"}, "method": {"name": "HSE06 supercell at one k-point, with the atoms held where r²SCAN left them after a search in PBEsol, and corrected for its size", "program": "VASP 6.6.1, with our DFT code for the band gap and the permittivities, and pydefect 0.10.1 for the correction", "known_error": "Only two deep acceptors' levels were checked, which were 0.06 and 0.13 eV deeper than measured."}, "notes": ["Charges from +1 to −1 were calculated, in a supercell of 48 atoms whose images lie 10.5 Å apart. There, at one mean-value k-point, away from Γ, VASP relaxed eight defect structures with PBEsol, and then, with r²SCAN, the best at each charge that the defect held. A relaxation stops, often at its first step in the second functional, once it is predicted to gain under 4 meV more in the first or 8 meV in the second, and that gain is counted. One that runs out of steps may have up to 50 meV left. The size correction (after Kumagai and Oba) uses a static permittivity of 13.1.", "Only the nearest neighbours are listed, so longer bonds may be left out.", "A shallow level's depth isn't the hybrid's own, since the model takes its mass and permittivity from the study in r²SCAN.", "The remaining notes are on the crystal's structure and ground state.", "The gap in r²SCAN is typically 20 to 30% too narrow, by our tests."], "caution": "Some of these results are doubtful; see the notes after them.", "values": {"host_band_gap_eV": 1.68, "stable_charges": [0, -1], "transition_levels": [{"charges": "0/-1", "above_valence_band_eV": 0.02, "below_conduction_band_eV": 1.66, "kind": "shallow acceptor"}]}, "structure": {"cell": {"a": 5.637, "c": 11.126}, "sites": [["Zn", "2a", 0, 0, 0], ["Ga", "4d", 0, 0.5, 0.25], ["Si", "2b", 0, 0, 0.5], ["As", "8i", 0.2435, 0.2435, 0.3781]], "relaxed_in": "r²SCAN", "starting_structure": "a calculated one from the Alexandria database"}, "ground_state": {"method": "r²SCAN", "program": "our DFT code", "energy_above_hull_meV_per_atom": 1, "magnetic_order": "none"}, "notes_on_the_results": {"notes": ["VASP then ran HSE06 on two of the defect's structures and on the perfect cell, with the atoms held. Those are the states that were stable in r²SCAN or might become so, and the hybrid hasn't tested any other charge. The valence-band top is the perfect cell's highest level, moved by r²SCAN's step from its k-point to the true top, and the gap of 1.7 eV is HSE06's by our DFT code.", "As the Fermi level rises through the gap, the defect's charge goes from 0 to −1. (0/−1) is shallow: no deeper state of its hole was found, and a hydrogen-like model with a calculated band mass of 0.29 free-electron masses binds it by roughly 0.023 eV. No positive state was found to be stable in the gap.", "Counting from the valence-band top, the study from r²SCAN's energies, in the same gap, has (0/−1) shallow, about 0.023 eV from the valence-band top by a hydrogen-like model.", "At a charge of −1, it has 1 Si at 1.88 Å, 2 Ga at 2.05 Å and 1 Zn at 2.08 Å, where As had 1 Si at 2.37 Å, 1 Zn at 2.45 Å and 2 Ga at 2.45 Å.", "In HSE06 some of the charge is in a band at a charge of 0, so that state is left out.", "These further numbers aren't settled. A state at a charge of 0 isn't counted, since some of the charge is in a band. If it is counted, then by HSE06's own states, at 0 and −1, (0/−1) lies 0.08 eV above the valence-band top. The energy of so spread a hole depends on the cell. At its one k-point, the perfect crystal's highest filled level lies 0.23 eV below the valence-band top, and the hole gains up to 0.12 eV by exchange with itself."]}, "run_times": {"this_property": ["Our DFT code, r²SCAN single point (8 atoms, 75 k-points): 11 s on 4 vCPUs (AMD EPYC).", "Our DFT code, HSE06 single point with band energies (8 atoms, 5×5×5 k-mesh, bands at 3 k-points): 82 s on 16 vCPUs (AMD EPYC).", "Our DFT code, r²SCAN single point with band energies (8 atoms, 5×5×5 k-mesh, bands at 4 k-points): 11 s on 4 vCPUs (AMD EPYC).", "Our DFT code, r²SCAN DFPT Γ-point phonons, permittivity and Born charges with their ground state (8 atoms, 147 k-points, 8×8×8 k-mesh for the density and further k-points of its own for the field's response): 42 s on 16 vCPUs (AMD EPYC).", "pydefect, finite-size charge corrections, 8 runs: 2 to 9 s each on 4 vCPUs, summing to 35 s.", "Its runs, timed or not, include those on the perfect crystal, and the semilocal search for the defect's structures."]}}